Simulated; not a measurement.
{"material": "amorphous Ni₆₄Al₂₀P₁₆", "nominal_atomic_percent": {"Al": 20.0, "Ni": 64.0, "P": 16.0}, "how_its_cells_were_made": "The learned potential PET-MAD-S 1.6 cooled 6 melts of about 100 atoms (starting temperature 1600 to 1900 K) at 18 to 21 K/ps, with its pressure corrected to DFT's, to 45% of their starting temperature, and then to 300 K in a few ps. VASP, in r²SCAN at one k-point, without spin, then relaxed each glass's atoms and volume at 0 K. So fast a quench leaves more disorder than a real glass has, and the composition may really crystallise or unmix.", "cell": "Number 5 of 6. One cell's values scatter about the glass's.", "atoms_in_the_cell": {"Al": 20, "Ni": 64, "P": 16}, "structure": {"method": "A learned potential's quench, relaxed in r²SCAN by VASP.", "cubic_cell_side_angstrom": 10.461, "positions_angstrom": {"Al": [[9.94, 8.74, 6.47], [6.39, 2.61, 9.78], [6.23, 1.06, 5.18], [3.62, 9.72, 4.84], [9.41, 4.44, 4.96], [3.07, 2.63, 4.57], [10.33, 0.67, 5.29], [7.46, 3.04, 6.55], [9.78, 1.98, 3.01], [2.47, 4.19, 8.99], [5.73, 9.22, 6.57], [4.1, 7.94, 8.84], [3.48, 1.21, 1.39], [5.66, 9.81, 1.57], [4.32, 5.52, 1.23], [3.04, 7.23, 3.76], [7.91, 8.44, 0.06], [1.22, 10.42, 1.87], [1.66, 1.93, 6.77], [1.53, 6.91, 6.2]], "Ni": [[8.43, 2.02, 8.64], [5.61, 7.64, 0.16], [7.64, 7.77, 5.41], [0.39, 2.88, 8.68], [4.06, 1.21, 6.21], [5.62, 3.79, 7.78], [10.22, 4.62, 10.28], [7.67, 5.38, 7.38], [0.09, 0.72, 10.21], [1.81, 8.14, 8.37], [1.06, 4.45, 6.52], [10.31, 4.27, 2.43], [6.14, 1.1, 7.74], [4.79, 0.7, 9.95], [7.06, 5.16, 5.13], [2.67, 9.69, 0.01], [7.97, 3.58, 3.06], [3.51, 8.18, 6.55], [1.65, 2.4, 2.32], [2.66, 6.44, 10.1], [9.62, 6.41, 6.41], [3.28, 9.44, 2.52], [7.77, 4.5, 9.62], [8.78, 6.15, 3.48], [2.37, 1.63, 9.62], [1.5, 7.47, 1.71], [10.07, 8.95, 1.02], [5.26, 5.21, 3.45], [6.06, 9.35, 8.92], [6.26, 4.12, 1.21], [3.32, 5.93, 7.56], [3.64, 10.21, 8.08], [0.88, 5.9, 8.39], [9.12, 6.61, 9.14], [9.63, 6.6, 1.2], [10.23, 0.55, 7.69], [8.18, 0.66, 6.45], [5.07, 7.61, 2.54], [9.96, 8.96, 9.01], [5.08, 7.14, 5.03], [0.77, 2.99, 4.58], [5.72, 6.94, 7.38], [2.05, 4.46, 1.0], [7.9, 8.2, 7.75], [5.98, 9.36, 4.05], [7.5, 0.7, 2.89], [3.92, 3.44, 2.42], [7.09, 6.38, 1.51], [4.59, 1.09, 3.54], [9.7, 10.01, 3.24], [9.75, 2.68, 6.55], [5.78, 1.75, 1.46], [1.83, 0.65, 4.02], [4.15, 3.21, 10.39], [3.39, 3.55, 6.86], [1.71, 9.91, 6.44], [8.84, 2.52, 0.69], [7.21, 0.43, 10.41], [5.3, 3.29, 5.22], [7.87, 8.46, 2.58], [1.19, 8.68, 4.32], [5.14, 5.41, 9.48], [0.8, 6.1, 4.06], [3.07, 5.19, 5.0]], "P": [[5.95, 2.97, 3.2], [1.99, 4.46, 3.2], [8.18, 10.27, 8.52], [8.91, 0.31, 1.23], [8.03, 9.83, 4.68], [4.2, 2.09, 8.3], [0.57, 7.27, 10.09], [1.49, 10.25, 8.67], [6.76, 6.84, 3.64], [3.56, 7.95, 0.98], [6.93, 6.58, 9.16], [9.61, 4.56, 7.97], [8.46, 4.72, 1.26], [10.16, 7.78, 3.01], [0.69, 2.73, 0.41], [4.95, 5.25, 6.2]]}}, "density": {"method": "The volume that VASP's r²SCAN gave after the learned potential's quench.", "known_error": "Against 31 measured amorphous metals it was 3% high on average, and its root-mean-square error in a change was 9%.", "g_per_cm3": 6.95}, "resistivity": {"method": "Calculated by the Kubo–Greenwood formula, in r²SCAN without spin, by our plane-wave PAW DFT code, at 500 eV on a shifted 3×3×3 mesh. The formula's delta function is broadened to a half-width of 0.1 eV at 1/e of its height. The conductivity is averaged over the axes. The structure is VASP's relaxed one, with no thermal motion, so the temperature enters only by the Fermi function. Spin–orbit coupling, localisation beyond the cell, and a real sample's impurities, voids and surfaces are left out.", "known_error": "It narrowly missed our bar on 93 measured amorphous metals with under 40% of Mn, Fe and Co. It was about 10% low on average, and the root-mean-square error of the logarithm was 26% (32% among films), against 53% for one constant. By a split made afterwards, the 71 that are based on transition metals give 21% against 28%, with 83% of clearly different pairs in the right order, where our bar is 85%. All ten that measure over 300 µΩ cm came out at 0.4 to 0.7 of that. Only one of the 93 held nitrogen, and none was a boride or phosphide of an early transition metal.", "at_300_k_microohm_cm": 159.0, "at_other_broadenings_microohm_cm": {"0.05 eV": 158.0, "0.2 eV": 155.0, "0.4 eV": 160.0}, "notes_on_the_results": {"cautions": ["Among the checked alloys that were calculated at 100 to 200 µΩ cm, one constant did as well as this method (22%), so a small difference from another such alloy may not be real."]}}, "density_of_states": {"method": "Our sums over the same levels, in r²SCAN without spin, by our plane-wave PAW DFT code, each broadened by exp(−x²/s²) with s = 0.15 eV, and counting both spins.", "known_error": "It wasn't checked against measurements. A measured Sommerfeld coefficient is larger than the bare one, by the electrons' coupling to vibrations and spins.", "at_the_fermi_level_per_ev_and_atom": 0.46}, "run_times": ["r²SCAN ground state and Kubo–Greenwood sums in our DFT code (100 atoms): 169 s on 16 vCPUs (AMD EPYC)."]}